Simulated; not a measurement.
{"formula": "IrAgB", "space_group": "Fdd2", "property": "electric field gradients and quadrupole couplings", "method": {"name": "r²SCAN", "program": "dft", "known_error": "These runs use's own PAW data, which differ from the ground state's."}, "notes": ["The gradients are for atoms at rest. Vzz is the tensor's principal value of largest size. A coupling is the size of eQVzz/h, for the isotope's tabulated quadrupole moment Q (Stone, IAEA, INDC(NDS)-0833, 2021).", "Spin–orbit coupling is left out, which can move the gradients at and beside Ir. In our tests it moved some heavy elements' by next to nothing, and Bi's in Bi₂Se₃ by over half."], "caution": "Some of these results are doubtful; see the notes after them.", "structure": {"cell": {"a": 9.22, "b": 10.322, "c": 6.638}, "sites": [["Ir", "16b", 0.0035, 0.1352, 0], ["Ag", "16b", 0.1024, 0.1137, 0.6073], ["B", "16b", 0.0744, 0.2455, 0.2559]], "relaxed_in": "r²SCAN", "starting_structure": "a guess, made by putting other elements into another crystal's structure, and relaxing or resizing it with learned potentials"}, "values": {"sites": {"Ir": {"Vzz_1e21_V_per_m2": 9.5, "asymmetry": 0.14, "Vzz_axis": "at 58° to its shortest bond (to B)", "isotope": "191Ir", "quadrupole_coupling_size_MHz": 188, "highest_NQR_line_MHz": 94.1}, "Ag": {"Vzz_1e21_V_per_m2": 10.0, "asymmetry": 0.46}, "B": {"Vzz_1e21_V_per_m2": 1.06, "asymmetry": 0.89, "isotope": "11B", "quadrupole_coupling_size_MHz": 1.04, "highest_NQR_line_MHz": 0.584}}}, "ground_state": {"method": "r²SCAN", "program": "dft", "energy_above_hull_meV_per_atom": 39, "magnetic_order": "none"}, "notes_on_the_results": {"notes": ["Among the atoms of Ir, Vzz lies along 4 different directions.", "By Löwdin's projections in the DFT code, Ir's d orbitals hold 7.92 electrons, and dxy + dx²−y² − (dxz + dyz)/2 − dz² is −0.30, with z along the axis of Vzz. These counts move charge from anions to cations, so they compare only between sites with like neighbours, and to about 0.03 electron. A positive imbalance makes Vzz more positive, but uneven p orbitals, which aren't counted, often outweigh it.", "The gradient at Ir is less sure than the known error says.", "At Ag and B, a coarser mesh of k-points may change the gradient by up to a quarter, or by 0.04 × 10²¹ V/m² where it is small.", "Where the asymmetry is near 1, Vzz's sign and axis say little."]}, "run_times": {"this_property": ["r²SCAN single point with electric field gradients (12 atoms, 1,215 k-points): 70 s on 4 vCPUs (Intel Xeon).", "r²SCAN single point with electric field gradients on a coarser k-mesh as a check (12 atoms, 576 k-points): 29 s on 4 vCPUs (Intel Xeon).", "r²SCAN single point (12 atoms, 576 k-points): 79 s on 4 vCPUs (Intel Xeon).", "Together these used 12 vCPU-minutes."]}}